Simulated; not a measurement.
{"formula": "Ti3Ir", "space_group": "Pm-3n", "property": "sound speeds, the Debye temperature, and rough estimates of the thermal conductivity", "method": {"name": "Christoffel's equation for sound, starting from the crystal as relaxed in optB88-vdW", "program": "VASP 6.6.1", "in_general": "The elastic constants, from strained cells in the ground state's own method, give the speeds and the Debye temperature. Cahill's model gives the conductivity of a glass, and Slack's formula a rough one for the crystal, with no scattering calculated and the anharmonicity guessed from Poisson's ratio. In our test on 51 measured crystals, with r²SCAN's elastic constants, Slack's was typically off by a factor of 2.6, either way. The ground state's own program gives the stresses. Our own scripts fit the elastic constants to them, and apply the published formulas."}, "structure": {"cell": {"a": 4.998}, "sites": [["Ti", "6c", 0.25, 0, 0.5], ["Ir", "2a", 0, 0, 0]], "relaxed_in": "optB88-vdW", "starting_structure": "a measured one from the Crystallography Open Database"}, "values": {"longitudinal_sound_speed_of_a_polycrystal_in_km/s": null, "shear_sound_speed_of_a_polycrystal_in_km/s": null, "Debye_mean_of_the_sound_speeds_in_km/s": null, "highest_sound_speed_in_any_direction_in_km/s": null, "lowest_sound_speed_in_any_direction_in_km/s": null, "acoustic_impedance_of_a_polycrystal_in_MRayl": null, "Debye_temperature_from_the_elastic_constants_in_K": null, "least_lattice_thermal_conductivity_at_300_K_by_Cahill's_model_in_W/(m_K)": null, "lattice_thermal_conductivity_at_300_K_by_Slack's_formula_in_W/(m_K)": null}, "notes_on_the_results": {"notes": ["Sound, from the elastic constants by VASP's optB88-vdW: not settled. Two cells with opposite strains lie on average 1.08 meV per atom lower than they would if their stress were linear in the strain, so the stresses give no reliable elastic constants. That happens where a strain of that size tips the atoms towards another arrangement."]}, "run_times": {"this_calculation": ["The learned potential PET-OMat, finite-difference Hessian to precondition DFT's relaxation, 3 runs (8 atoms): 1 to 10 s each on 4 vCPUs, summing to 20 s.", "VASP, optB88-vdW relaxation in a fixed cell for the elastic constants, 3 runs (8 atoms, 14×14×14 k-mesh): from 2.3 min (1 step) to 49 min (6 steps) on 16 vCPUs, summing to 80 min.", "VASP, optB88-vdW single point for the elastic constants (8 atoms, 14×14×14 k-mesh): 2.2 min on 16 vCPUs (AMD EPYC).", "Together these used 22 vCPU-hours."]}}